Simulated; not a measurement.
{"formula": "Ca3Pd4Sn4", "space_group": "Immm", "property": "relaxed structure and formation energy", "method": {"name": "r²SCAN", "program": "dft", "known_error": "On alloys and other crystals with few anions or none in our tests, it missed measured formation enthalpies by 0.05 eV per atom and volumes by 1.5% on average."}, "notes": ["The values with spin–orbit coupling rest on a further run, with no atom moved. All the others leave it out.", "The hull is built from a list of measured and predicted phases of these elements, in the same method. Most of those were relaxed by a learned potential and then loosely by DFT, which in a few left the potential's cell as it was.", "In our tests the cohesive energies of 22 transition metals missed by 0.4 eV per atom on average, and a compound carries its elements' errors in proportion.", "The states at the Fermi level are averaged over about 0.1 eV.", "A label such as Ca1 counts that element's sites, in the structure's order.", "Our list of phases has no other structure of this formula, so none was compared.", "r²SCAN puts grey tin, the reference for Sn, about 0.1 eV per atom too far below white tin, the metal (against the real difference in Mehl et al., arXiv:2010.07168). So a metal's formation energy can be about 0.1 eV too high for each Sn atom, as our fit to measured intermetallics also finds, with a wide scatter. That changes its energy above the hull only where elemental Sn is a competing phase."], "structure": {"cell": {"a": 4.013, "b": 4.656, "c": 27.272}, "sites": [["Ca", "2a", 0, 0, 0], ["Ca", "4j", 0.5, 0, 0.3535], ["Pd", "4i", 0, 0, 0.2567], ["Pd", "4j", 0.5, 0, 0.0971], ["Sn", "4i", 0, 0, 0.4477], ["Sn", "4j", 0.5, 0, 0.1936]], "relaxed_in": "r²SCAN", "before_relaxation": {"source": "a calculated one from the Alexandria database", "space_group": "Immm", "cell": {"a": 3.727, "b": 4.74, "c": 28.395}, "sites": [["Ca", "2a", 0, 0, 0], ["Ca", "4j", 0.5, 0, 0.3555], ["Pd", "4i", 0, 0, 0.261], ["Pd", "4j", 0.5, 0, 0.0962], ["Sn", "4i", 0, 0, 0.4486], ["Sn", "4j", 0.5, 0, 0.1917]]}}, "values": {"formation_energy_eV_per_atom": -0.711, "energy_above_hull_meV_per_atom": 69, "cohesive_energy_eV_per_atom": 3.96, "band_gap_eV": 0.0, "states_at_fermi_level_per_eV_per_atom": 0.47, "unenhanced_sommerfeld_coefficient_mJ_per_K2_per_mol_of_atoms": 1.11, "density_g_per_cm3": 6.65, "volume_Å3_per_atom": 23.16, "magnetic_order": "none", "formation_energy_with_spin_orbit_eV_per_atom": -0.709, "band_gap_with_spin_orbit_eV": 0.0, "states_at_fermi_level_with_spin_orbit_per_eV_per_atom": 0.48, "dimensions_of_bonding": 3, "is_polar": false, "nearest_neighbours_Å": {"Pd–Sn": 2.63, "Ca–Sn": 3.26, "Ca–Pd": 3.32}, "neighbours": {"Ca1": "4 Pd at 3.32 Å and 8 Sn at 3.39 Å", "Ca2": "6 Sn (2 at 3.26 and 4 at 3.33 Å) and 6 Pd (2 at 3.32 and 4 at 3.36 Å)", "Pd1": "4 Sn (2 at 2.64 and 2 at 2.69 Å), 4 Pd at 3.10 Å and 2 Ca at 3.32 Å", "Pd2": "3 Sn at 2.63 Å and 6 Ca (2 at 3.32 and 4 at 3.36 Å)", "Sn1": "2 Pd at 2.63 Å, 1 Sn at 2.85 Å and 6 Ca (2 at 3.26 and 4 at 3.39 Å)", "Sn2": "5 Pd (1 at 2.63, 2 at 2.64 and 2 at 2.69 Å) and 4 Ca at 3.33 Å"}, "lowest_mixture_of_other_formulas": [{"formula": "CaPdSn", "space_group": "Pnma", "share_of_atoms": 0.818, "formation_energy_eV_per_atom": -0.843, "structure_is_from": "the Materials Project"}, {"formula": "PdSn", "space_group": "Pnma", "share_of_atoms": 0.182, "formation_energy_eV_per_atom": -0.503, "structure_is_from": "the Materials Project"}], "energy_above_that_mixture_meV_per_atom": 69}, "notes_on_the_results": {"notes": ["DFT reaches this structure both by itself and after a learned potential has taken the relaxation's first steps. No distortion of lower symmetry was looked for, except any that an order of spins or orbitals brings, so the crystal may be unstable against one.", "The formation energy is relative to fcc Ca, fcc Pd (ferromagnetic in r²SCAN, unlike the real metal; the moments lower it by about 10 meV per atom) and grey Sn.", "No lower state came from starting with parallel or opposed spins."]}, "run_times": {"relaxation_and_ground_state": ["The learned potential PET-MAD, first guess at the structure, which DFT may not use (11 atoms): 14 s on 4 vCPUs (AMD EPYC).", "r²SCAN single point, 9 runs (11 atoms): from 28 s (240 k-points, light settings) to 2.6 min (144 k-points, spin-polarised, light settings) on 4 vCPUs (AMD EPYC), summing to 9.4 min.", "r²SCAN single point, 5 runs: from 10 s (11 atoms, 432 k-points) to 79 s (22 atoms, 72 k-points, spin-polarised, light settings) on 16 vCPUs (AMD EPYC), summing to 3.3 min.", "r²SCAN relaxation (11 atoms, 144 k-points, 4 steps): 16 s on 16 vCPUs (AMD EPYC).", "r²SCAN relaxation, 2 runs (11 atoms, 80 k-points): 36 s (2 steps) and 94 s (6 steps) on 4 vCPUs (AMD EPYC).", "r²SCAN single point with band energies (11 atoms, 200 k-points, bands at 171 k-points): 12 s on 16 vCPUs (AMD EPYC).", "r²SCAN single point with density of states (11 atoms, 147 k-points, 1,176-point k-mesh for the density of states): 11 s on 16 vCPUs (AMD EPYC).", "r²SCAN+SOC single point with density of states (11 atoms, 147 k-points, 1,176-point k-mesh for the density of states): 4.6 min on 16 vCPUs (Intel Xeon).", "Together these used 3.1 vCPU-hours."]}}